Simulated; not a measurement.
{"formula": "SrNi2Ga2", "space_group": "Fddd", "property": "plasma frequency and Fermi velocity", "method": {"name": "r²SCAN", "program": "The DFT code and BoltzTraP2 26.3.1", "known_error": "In our tests on 28 metals, its plasma frequencies missed the measured ones by 13% in the median and were mostly too high, most of all in the magnets Fe and FeSn, at 1.7 and 2.6 times the measured."}, "notes": ["BoltzTraP2 interpolated the bands from 1323 irreducible k-points. The sums over the Fermi surface are at 300 K, without spin–orbit coupling. The plasma frequency is Drude's, unscreened. All electrons are taken to have one mean free path λ, which isn't calculated. Correlations that make electrons heavier are left out."], "structure": {"origin_choice": 2, "cell": {"a": 5.791, "b": 10.379, "c": 12.413}, "sites": [["Sr", "8a", 0.125, 0.125, 0.125], ["Ni", "16g", 0.125, 0.125, 0.5139], ["Ga", "16f", 0.125, 0.4405, 0.125]], "relaxed_in": "r²SCAN", "starting_structure": "a calculated one from the Alexandria database"}, "values": {"plasma_frequency_eV": 3.38, "rms_fermi_velocity_1e5_m_per_s": 3.97, "resistivity_times_mean_free_path_1e-16_ohm_m2": 18.4, "lowest_plasma_frequency_eV": 3.02, "highest_plasma_frequency_eV": 3.77, "resistivity_times_mean_free_path_along_best_axis_1e-16_ohm_m2": 16.1, "resistivity_times_mean_free_path_along_worst_axis_1e-16_ohm_m2": 22.5}, "ground_state": {"method": "r²SCAN", "program": "dft", "energy_above_hull_meV_per_atom": 30, "magnetic_order": "none"}, "notes_on_the_results": {"notes": ["The plasma frequency is 3.77 eV along c, 3.30 along b and 3.02 along a, with a root mean square of 3.38. On their own k-mesh, these sums have 0.52 states per eV and atom at the Fermi level.", "The resistivity times λ is 16.1 × 10⁻¹⁶ Ω m² along c, 17.7 along b and 22.5 along a, with a harmonic mean of 18.4."]}, "run_times": {"this_property": ["r²SCAN single point with band energies, 7 runs (10 atoms, 240 k-points): from 15 s (bands at 95 k-points) to 36 s (bands at 1,323 k-points) on 16 vCPUs (AMD EPYC), summing to 2.6 min.", "BoltzTraP2, band interpolation and Boltzmann transport, 4 runs (10 atoms, 6 bands): from 5 s (95 irreducible k-points) to 16 s (1,323 irreducible k-points) on 4 vCPUs (AMD EPYC), summing to 33 s.", "Together these used 44 vCPU-minutes."]}}